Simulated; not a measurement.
{"formula": "V2O2(OH)3", "space_group": "Cm", "property": "relaxed structure and formation energy", "method": {"name": "r²SCAN+U+rVV10 (U = 1 eV on V)", "program": "dft", "known_error": "On oxides and halides with a U in our tests, it missed measured formation enthalpies by 0.03 eV per atom and volumes by 2% on average. Its competing phases and elements may have used any of our builds. Put on one zero, their energies agreed within 0.13 meV per atom in nine of ten, but about one magnetic run in fifty ended in another state."}, "notes": ["A learned potential took the relaxation's first steps, and DFT finished it. No distortion of lower symmetry was looked for, except any that an order of spins or orbitals brings, so the crystal may be unstable against one.", "The hull is built from a list of measured and predicted phases of these elements, in the same method. Most of those were relaxed by a learned potential and then loosely by DFT, which in a few left the potential's cell as it was.", "The energies of the metals with a U, and of O₂, F₂ and Cl₂, each have a shift that is fitted to measured formation enthalpies.", "The formation energy leaves out zero-point energy, which matters with so much hydrogen.", "A label such as V1 counts that element's sites, in the structure's order.", "The formation energy is relative to V's fitted energy, O₂'s fitted energy and H₂ molecules.", "Our list of phases has no other structure of this formula, so none was compared.", "The relaxed crystal is itself among the listed phases, one from the Materials Project.", "Its gap is called direct or indirect in the zone of the magnetic cell, which is twice as large as the crystal's primitive cell and folds its bands.", "In our tests on oxides, the gap in r²SCAN with a U missed measured ones by 0.5 eV on average, and was about as often too wide as too narrow.", "r²SCAN+U+rVV10 can choose the wrong magnetic order, or give one to a crystal that really has none."], "caution": "Some of these results are doubtful; see the notes after them.", "structure": {"cell": {"a": 12.123, "b": 2.996, "c": 4.757, "beta": 99.38}, "sites": [["V", "2a", 0, 0, 0], ["V", "2a", 0.2746, 0, 0.8092], ["O", "2a", 0.1286, 0, 0.9129], ["O", "2a", 0.437, 0, 0.7314], ["O", "2a", 0.5245, 0, 0.2831], ["O", "2a", 0.7321, 0, 0.5197], ["O", "2a", 0.8333, 0, 0.051], ["H", "2a", 0.4635, 0, 0.5402], ["H", "2a", 0.6049, 0, 0.3817], ["H", "2a", 0.7744, 0, 0.3575]], "relaxed_in": "r²SCAN+U+rVV10 (U = 1 eV on V)", "before_relaxation": {"source": "a calculated one from the Materials Project", "space_group": "Cm", "cell": {"a": 12.128, "b": 3.013, "c": 4.766, "beta": 99.39}, "sites": [["V", "2a", 0, 0, 0], ["V", "2a", 0.2729, 0, 0.8129], ["O", "2a", 0.1314, 0, 0.9091], ["O", "2a", 0.437, 0, 0.7325], ["O", "2a", 0.5253, 0, 0.281], ["O", "2a", 0.7343, 0, 0.5197], ["O", "2a", 0.8334, 0, 0.0472], ["H", "2a", 0.4637, 0, 0.5423], ["H", "2a", 0.6056, 0, 0.3794], ["H", "2a", 0.7763, 0, 0.3578]]}}, "values": {"formation_energy_eV_per_atom": -1.882, "energy_above_hull_meV_per_atom": 6, "band_gap_eV": 1.36, "gap_is_direct": false, "least_direct_gap_eV": 1.4, "density_g_per_cm3": 3.6, "volume_Å3_per_atom": 8.52, "magnetic_order": "antiferromagnetic", "kind_of_order_is_decided_in_this_method": true, "net_moment_μB_per_formula_unit": 0.0, "dimensions_of_bonding": 2, "is_polar": true, "nearest_neighbours_Å": {"O–H": 0.99, "V–O": 1.68}, "neighbours": {"V1": "6 O (1 at 1.68 and 5 at 2.00 to 2.07 Å) [VO₆ octahedron, uneven bonds, angles 78 to 97°]", "V2": "6 O at 1.91 to 2.06 Å [VO₆ octahedron, angles 81 to 100°]", "O1": "2 V at 1.68 and 1.91 Å (179° apart)", "O2": "1 H at 1.01 Å and 3 V (2 at 2.04 and 1 at 2.06 Å)", "O3 and O4": "1 H at 0.99 to 1.01 Å and 2 V at 2.00 to 2.04 Å (V–O–V 94 to 97°)", "O5": "1 H at 1.72 Å (bonded to another atom) and 3 V (2 at 1.95 and 1 at 2.07 Å)", "H1, H2 and H3": "1 O at 0.99 to 1.01 Å, facing 1 O at 1.53 to 1.72 Å (O–H···O 170 to 177°)"}, "shortest_distances_of_other_pairs_Å": {"V–V": 3.0}, "lowest_mixture_of_other_formulas": [{"formula": "V3O5(OH)", "space_group": "Cm", "share_of_atoms": 0.5, "formation_energy_eV_per_atom": -2.308, "structure_is_by_analogy": true}, {"formula": "V(OH)3", "space_group": "R-3", "share_of_atoms": 0.35, "formation_energy_eV_per_atom": -1.631, "structure_is_by_analogy": true}, {"formula": "H2O", "space_group": "R-3", "share_of_atoms": 0.15, "formation_energy_eV_per_atom": -1.085, "structure_is_from": "the Materials Project"}], "energy_above_that_mixture_meV_per_atom": 6}, "measured": ["Measured on V2O2(OH)3 (haggite, C2/m): density 3.53 g/cm³.", "Measured on V2O2(OH)3 (häggite, C2/m): density 3.53 g/cm³ (from X-ray cell)."], "notes_on_the_results": {"notes": ["Through its 6 O, each V shares edges with 4 V, and a corner with 1 V (V–O–V 179°).", "The strongest bonds, judged by their lengths, form layers, and the shortest contact between those is O–H at 1.53 Å. Between atoms other than H it is O–O at 2.53 Å.", "Occupations of the d shells' natural orbitals, out of 1 for each spin, with U = 1 eV on V: V1, majority 0.99, 0.40, 0.36, 0.33, 0.25 and minority 0.29, 0.23, 0.16 × 2, 0.07; V2, majority 0.93, 0.90, 0.30, 0.23, 0.14 and minority 0.24, 0.22, 0.11, 0.09, 0.08.", "The electrons with a U may settle in several states, and this is the lowest that a search found in this cell."]}, "run_times": {"relaxation_and_ground_state": ["r²SCAN+U+rVV10 single point, 5 runs (10 atoms): from 11 s (200 k-points, light settings) to 34 s (135 k-points, spin-polarised) on 4 vCPUs (Intel Xeon), summing to 2.0 min.", "r²SCAN+U+rVV10 single point, 21 runs (spin-polarised): from 6 s (10 atoms, 240 k-points, light settings) to 51 s (40 atoms, 72 k-points, light settings) on 16 vCPUs, summing to 6.0 min.", "r²SCAN+U+rVV10 search for the lowest filling of the orbitals, 2 runs (spin-polarised, light settings): 38 s (20 atoms, 18 k-points) and 2.0 min (10 atoms, 30 k-points) on 4 vCPUs (Intel Xeon).", "r²SCAN+U+rVV10 relaxation, 7 runs (spin-polarised): from 22 s (10 atoms, 200 k-points, 9 steps) to 62 s (20 atoms, 100 k-points, 9 steps) on 16 vCPUs, summing to 3.9 min.", "r²SCAN+U+rVV10 single point with band energies, 3 runs (20 atoms, 245 k-points, spin-polarised): from 28 s (bands at 15 k-points) to 62 s (bands at 203 k-points) on 16 vCPUs (Intel Xeon), summing to 2.2 min.", "Together these used 3.5 vCPU-hours."]}}